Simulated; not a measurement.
{"formula": "Zr4Te5Se", "space_group": "C2/m", "property": "relaxed structure and formation energy", "method": {"name": "r²SCAN+rVV10", "program": "dft"}, "notes": ["A learned potential took the relaxation's first steps, and DFT finished it. No distortion of lower symmetry was looked for, except any that an order of spins or orbitals brings, so the crystal may be unstable against one.", "The values with spin–orbit coupling rest on a further run, with no atom moved. All the others leave it out.", "The hull is built from a list of measured and predicted phases of these elements, in the same method. Most of those were relaxed by a learned potential and then loosely by DFT, which in a few left the potential's cell as it was.", "In our tests the cohesive energies of 22 transition metals missed by 0.4 eV per atom on average, and a compound carries its elements' errors in proportion.", "The states at the Fermi level are averaged over about 0.1 eV.", "A label such as Zr1 counts that element's sites, in the structure's order.", "The formation energy is relative to ω-Zr (lower in r²SCAN+rVV10 than its usual form), trigonal Te and trigonal Se.", "Our list of phases has no other structure of this formula, so none was compared."], "structure": {"cell": {"a": 17.542, "b": 3.952, "c": 8.027, "beta": 102.26}, "sites": [["Zr", "4i", 0.1532, 0, 0.5735], ["Zr", "4i", 0.4994, 0, 0.7227], ["Te", "2a", 0, 0, 0], ["Te", "4i", 0.3283, 0, 0.6844], ["Te", "4i", 0.3337, 0, 0.16], ["Se", "2c", 0, 0, 0.5]], "relaxed_in": "r²SCAN+rVV10", "before_relaxation": {"source": "a calculated one from the Alexandria database", "space_group": "C2/m", "cell": {"a": 17.602, "b": 3.957, "c": 8.106, "beta": 101.9}, "sites": [["Zr", "4i", 0.1537, 0, 0.5697], ["Zr", "4i", 0.4988, 0, 0.7212], ["Te", "2a", 0, 0, 0], ["Te", "4i", 0.3277, 0, 0.6889], ["Te", "4i", 0.3343, 0, 0.1628], ["Se", "2c", 0, 0, 0.5]]}}, "values": {"formation_energy_eV_per_atom": -1.102, "energy_above_hull_meV_per_atom": 77, "cohesive_energy_eV_per_atom": 5.02, "band_gap_eV": 0.0, "states_at_fermi_level_per_eV_per_atom": 0.32, "unenhanced_sommerfeld_coefficient_mJ_per_K2_per_mol_of_atoms": 0.74, "density_g_per_cm3": 6.61, "volume_Å3_per_atom": 27.19, "magnetic_order": "none", "formation_energy_with_spin_orbit_eV_per_atom": -1.097, "band_gap_with_spin_orbit_eV": 0.0, "states_at_fermi_level_with_spin_orbit_per_eV_per_atom": 0.32, "dimensions_of_bonding": 3, "is_polar": false, "nearest_neighbours_Å": {"Zr–Se": 2.63, "Zr–Te": 2.88}, "neighbours": {"Zr1": "1 Se at 2.63 Å, 5 Te (2 at 2.89, 2 at 2.93 and 1 at 3.01 Å) and 4 Zr at 3.74 Å [ZrSeTe₅ octahedron, angles 82 to 96°]", "Zr2": "2 Se at 2.67 Å, 4 Te (1 at 2.88, 1 at 2.95 and 2 at 2.97 Å) and 5 Zr (1 at 3.58 and 4 at 3.74 Å) [ZrSe₂Te₄ octahedron, angles 83 to 96°]", "Te1": "4 Zr at 2.97 Å", "Te2": "4 Zr (2 at 2.93, 1 at 2.95 and 1 at 3.01 Å)", "Te3": "3 Zr (1 at 2.88 and 2 at 2.89 Å)", "Se": "6 Zr (2 at 2.63 and 4 at 2.67 Å)"}, "lowest_mixture_of_other_formulas": [{"formula": "Zr5Te8", "space_group": "C2/m", "share_of_atoms": 0.65, "formation_energy_eV_per_atom": -1.08, "structure_is_by_analogy": true}, {"formula": "ZrSe", "space_group": "P-6m2", "share_of_atoms": 0.2, "formation_energy_eV_per_atom": -1.592, "structure_is_from": "the Materials Project"}, {"formula": "ZrTe2", "space_group": "P-3m1", "share_of_atoms": 0.15, "formation_energy_eV_per_atom": -1.057, "structure_is_from": "the Materials Project"}], "energy_above_that_mixture_meV_per_atom": 77}, "notes_on_the_results": {"notes": ["Through its 5 Te and 1 Se, Zr1 shares edges with 8 Zr, and corners with 2 Zr (Zr–Se/Te–Zr 169 to 180°). Through its 4 Te and 2 Se, Zr2 shares edges with 8 Zr, and corners with 5 Zr (Zr–Se/Te–Zr 169 to 180°).", "No lower state came from starting with parallel spins."], "on_the_method": {"known_error": "On compounds with a large volume per atom in our tests, it missed measured formation enthalpies by 0.06 eV per atom and volumes by 1.7% on average. Its competing phases and elements may have used any of our builds. Put on one zero, their energies agreed within 0.13 meV per atom in nine of ten, but about one magnetic run in fifty ended in another state."}}, "run_times": {"relaxation_and_ground_state": ["The learned potential PET-MAD, first guess at the structure, which DFT may not use (10 atoms): 8 s on 4 vCPUs (Intel Xeon).", "r²SCAN+rVV10 single point, 2 runs (10 atoms): 12 s (135 k-points, light settings) and 15 s (36 k-points, spin-polarised) on 4 vCPUs (AMD EPYC).", "r²SCAN+rVV10 single point, 3 runs (10 atoms): from 9 s (135 k-points, spin-polarised, light settings) to 13 s (405 k-points) on 16 vCPUs (AMD EPYC), summing to 31 s.", "r²SCAN+rVV10 relaxation (10 atoms, 160 k-points, 6 steps): 14 s on 16 vCPUs (AMD EPYC).", "r²SCAN+rVV10 single point with band energies (10 atoms, 200 k-points, bands at 239 k-points): 15 s on 16 vCPUs (AMD EPYC).", "r²SCAN+rVV10 single point with density of states (10 atoms, 80 k-points, 640-point k-mesh for the density of states): 14 s on 16 vCPUs (AMD EPYC).", "r²SCAN+rVV10+SOC single point with density of states (10 atoms, 80 k-points, 640-point k-mesh for the density of states): 52 s on 16 vCPUs (AMD EPYC).", "Together these used 36 vCPU-minutes."]}}